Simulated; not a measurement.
{"subject": "Diffusion of one Cu adatom on Al(111) with Bi in a quarter of its top layer", "series": ["Adatoms on Al(111) with Bi in a quarter of its top layer, in which the adatom changes", "Cu adatoms on Al(111), with a solute in a quarter of its top layer, in which the solute changes"], "substrate": "The cell has Al₆₀Bi₄ and one adatom, in 11.28 × 11.28 Å at 60°, and is 22.4 Å high. It was cut from the fcc crystal (a = 3.990 Å in r²SCAN+rVV10), with close-packed rows along x, and its lowest 32 atoms are held. The added element's arrangement is a chosen model, p(2×2), and wasn't compared with others, such as mixed, clustered or misfitted ones. The clean slab was relaxed in each semilocal method, also from one random shake, which found nothing lower by over 0.02 eV. No other reconstruction was tried, whatever the real face does.", "method": {"r²SCAN+rVV10": "Plane-wave PAW in the DFT code, with a cutoff of 450 eV (the middle of a smooth one), 3 × 3 k-points centred on Γ, Gaussian smearing of 0.15 eV extrapolated to zero, and a dipole correction. Sites and saddles were run without spin, unless a test of each found a lower magnetic state. Each site and saddle is converged to 0.03 eV/Å on DFT's own forces, and each saddle's DFT curvature along its path is negative or nearly zero, unless a doubt says otherwise. Forces had an SCF tolerance of 1e-6 eV an atom, which is looser than the default. Each energy had the default, and the program's search for lower electronic states.", "PBEsol": "Converged in the same way at its own lattice constant (+0.6%), with a cutoff of 420 eV. r²SCAN+rVV10's points didn't give its barriers, so it had a search of its own, from those paths.", "RPBE": "Converged in the same way at its own lattice constant (+1.9%), with a cutoff of 420 eV. r²SCAN+rVV10's points didn't give its barriers, so it had a search of its own, from those paths.", "search": "The learned potential PET-MAD-S v1.6.0, corrected to this case's 104 r²SCAN+rVV10 points, proposed the structures. From 8 unlike places it found 5 sites and traced 14 paths between sites, and 6 exchanges with one surface atom, of which DFT followed the lowest if it came within about 0.6 eV of the hops. Every energy here is DFT's, but which sites a saddle joins, and the stability of each point in other directions, rest on that corrected potential.", "left_out": "The energies have no zero-point or thermal part, and no spin–orbit coupling. The cell is neutral, and the surface has no defects but those named."}, "known_errors": ["No measurement on a strained, capped, alloyed or partly covered metal was compared. Against 87 measured barriers on flat faces, mostly of metals, r²SCAN+rVV10's median error is 26% (0.08 eV), more often too high than too low, which misses our mark of 20%. Between cases that share an adatom or a substrate and differ by over 0.1 eV, it has the right order in 169 of 186 pairs, with a mean error of 47% of the mean difference. The measurements have errors too, and those of different laboratories sometimes differ severalfold. On the 67 that all three have, the median errors are 25% in r²SCAN+rVV10, 26% in PBEsol and 19% in RPBE.", "Against 26 measured adsorption energies of metal atoms, nearly all on metals, r²SCAN+rVV10's median error is 26% (0.53 eV; always guessing the measured median gives 15%), and it binds too strongly in 21. That misses our mark of 10%.", "A harder search from other starts, begun on another potential, was made for 24 random cases of this sort. It changed none of 31 barriers by over 0.03 eV, and 2 more had a value in only one of the searches. Rearranged structures are only met by chance, and it met one over 0.1 eV below the usual search's lowest in 1 of those cases. In one its lowest site was 1.6 eV (20%) higher.", "In 15 random cases on flat metals, two more layers with a finer k-mesh and more vacuum changed barriers by a mean of 0.01 eV (2% of their mean size) and at most 0.03 eV, and adsorption energies by a mean of 0.04 eV (1% or less of their mean size) and at most 0.14 eV. In 1 case the larger cell gave no barrier. In one more the two cells' lowest sites were unlike structures, 2.8 eV apart.", "In 11 random cases on flat metals, a wider cell changed barriers by a mean of 0.01 eV (3% of their mean size) and at most 0.07 eV, and adsorption energies by a mean of 0.04 eV (1% of their mean size) and at most 0.11 eV. In one more the two cells' lowest sites were unlike structures, 1.1 eV apart."], "meanings": "An adsorption energy is from the clean slab and the free atom, and is negative where the atom binds. A barrier for hopping is the highest saddle on the lowest route that was found from the adatom's lowest site to a copy of it, less that site's energy. A structure counts as rearranged, and not as a site, if an atom of the slab has left its place, or if the adatom lies over 2 Å below where it would touch the slab from above (by covalent radii). In an exchange the adatom takes a surface atom's place, and that atom becomes the adatom. Its barrier also counts from the lowest site.", "doubts": ["Some of these results are doubtful; see the notes after them."], "energies_eV": {"barrier for hopping, in the easiest direction": {"r²SCAN+rVV10": 0.38, "PBEsol": 0.646, "RPBE": 0.327}, "barrier for exchange with a surface atom": {"r²SCAN+rVV10": 0.09, "RPBE": 0.034}, "adsorption energy": {"r²SCAN+rVV10": -3.417, "PBEsol": -3.379, "RPBE": -2.605}, "adsorption energy in the rearranged structure": {"r²SCAN+rVV10": -4.632}}, "not_found": ["The barrier for exchange with a surface atom isn't given in PBEsol, as an earlier round of the search had converged a lower route, and which is right wasn't settled."], "agreement_between_methods": ["The barrier for hopping spans 0.319 eV among these 3 methods, or 71% of their mean size.", "The adsorption energy spans 0.812 eV among these 3 methods, or 26% of their mean size.", "Of the easiest hop and exchange, exchange is lower in r²SCAN+rVV10 and RPBE.", "They agree on the sign of each energy that more than one of them gives."], "rates_per_second": {"about": "At 25, 100, 250 and 400 °C, for crossing one copy of that saddle from the site that its barrier counts from, by transition-state theory with no tunnelling or recrossing. The prefactors haven't been checked against measurements, and an error of 0.1 eV in a barrier changes a rate 49-fold at 25 °C and 5.6-fold at 400 °C.", "hopping, in the easiest direction": {"prefactor": "6.2e12, 7.8e12, 1.1e13, 1.4e13 (assumed to be kT/h, so these rates may be tenfold off or more)", "r²SCAN+rVV10": "2.3e6, 5.7e7, 2.4e9, 2.0e10", "PBEsol": "7.5e1, 1.5e4, 6.5e6, 2.0e8", "RPBE": "1.8e7, 3.0e8, 7.7e9, 5.0e10", "fastest_over_slowest": "2.5e5, 2.0e4, 1.2e3, 2.4e2"}, "exchange with a surface atom": {"prefactor": "6.2e12, 7.8e12, 1.1e13, 1.4e13 (assumed to be kT/h, so these rates may be tenfold off or more)", "note": "The barrier is under 3 kT from 25 °C in RPBE, and from 100 °C in r²SCAN+rVV10. The motion is then no longer by separate hops, and the rate is only a scale.", "r²SCAN+rVV10": "1.9e11, 4.7e11, 1.5e12, 3.0e12", "RPBE": "1.7e12, 2.7e12, 5.1e12, 7.8e12", "fastest_over_slowest": "8.8, 5.7, 3.5, 2.6"}}, "routes_in_r²SCAN+rVV10": {"barrier for hopping, in the easiest direction": "Routes of this height span the whole plane. On the corrected potential one of them has 4 moves, of 2.9, 0.0, 2.9 and 0.2 Å, and advances by (2.8, -4.9) Å. A move of under 0.3 Å is the surface's own rearrangement, such as a dimer's flip.", "barrier for exchange with a surface atom": "On the corrected potential the Al atom that is pushed out ends 3.1 Å from where the adatom was."}, "sites_and_saddles_in_r²SCAN+rVV10": {"lowest site": {"nearest_neighbours_A": "1 Al at 2.40, 1 Al at 2.44, 1 Al at 2.63, 1 Bi at 2.65, 1 Bi at 2.71, 1 Bi at 2.86", "height_over_the_clean_slab's_outermost_atom_A": 0.53, "most_displaced_atom_of_the_slab": "Bi, by 1.19 Å, with its neighbours 1 Cu at 2.65, 2 Al at 2.83, 1 Al at 2.99 Å", "adatom's_Bader_charge_e": -0.92, "adatom's_Hirshfeld_moment_muB": 0.0, "change_in_the_work_function_eV": -0.03, "atoms_around_the_adatom_A": "Cu 0.00 0.00 0.00; Al -1.43 -0.54 -1.85; Al 1.44 -1.09 -1.63; Al 0.26 1.95 -1.75; Bi 2.35 1.23 0.02; Bi -2.12 1.69 -0.09; Bi -0.92 -2.70 0.02; Al 0.11 -1.14 -4.03"}, "saddle of the hop": {"energy_over_the_lowest_site_eV": 0.38, "nearest_neighbours_A": "1 Al at 2.36, 1 Al at 2.42, 1 Bi at 2.69, 1 Bi at 2.81", "height_over_the_clean_slab's_outermost_atom_A": 0.63, "most_displaced_atom_of_the_slab": "Bi, by 1.43 Å, with its neighbours 1 Cu at 2.69, 1 Al at 2.83, 1 Al at 2.85, 1 Al at 2.94 Å", "adatom's_Bader_charge_e": -0.76, "adatom's_Hirshfeld_moment_muB": 0.0, "change_in_the_work_function_eV": 0.01, "adatom's_rough_share_of_the_motion_along_the_path": 0.39, "atoms_around_the_adatom_A": "Cu 0.00 0.00 0.00; Al 0.76 1.06 -1.97; Al -1.09 -1.25 -1.77; Bi -0.25 2.68 0.15; Bi 2.48 -1.28 -0.37; Al -2.06 1.60 -1.74; Bi -3.64 -0.30 -0.33; Al 0.75 -3.41 -1.87; Al 3.45 1.15 -1.86; Al -0.78 0.51 -4.06"}, "saddle of the exchange": {"energy_over_the_lowest_site_eV": 0.09, "nearest_neighbours_A": "1 Al at 2.39, 1 Al at 2.41, 1 Al at 2.45, 1 Bi at 2.64, 1 Bi at 2.69", "height_over_the_clean_slab's_outermost_atom_A": 0.4, "most_displaced_atom_of_the_slab": "Bi, by 1.18 Å, with its neighbours 1 Al at 2.82, 1 Al at 2.84, 1 Al at 2.92, 1 Al at 3.09 Å", "adatom's_Bader_charge_e": -1.16, "adatom's_Hirshfeld_moment_muB": 0.0, "change_in_the_work_function_eV": 0.02, "adatom's_rough_share_of_the_motion_along_the_path": 0.02, "atoms_around_the_adatom_A": "Cu 0.00 0.00 0.00; Al 1.67 -0.57 -1.62; Al -1.43 -1.01 -1.66; Al 0.38 1.88 -1.52; Bi -2.26 1.38 -0.08; Bi 0.38 -2.66 0.13; Bi 2.94 2.93 -0.14; Al -0.02 -1.47 -3.90"}, "end of the exchange": {"place": "in the place of the atom that it pushed out", "nearest_neighbours_A": "2 Al at 2.54, 1 Al at 2.64, 2 Al at 2.67, 1 Al at 2.72, 1 Bi at 2.93, 1 Bi at 2.94, 2 Al at 3.02", "height_over_the_clean_slab's_outermost_atom_A": -1.5, "most_displaced_atom_of_the_slab": "Al, by 2.39 Å, with its neighbours 2 Al at 2.71, 1 Cu at 2.72, 1 Bi at 2.85, 1 Bi at 2.86 Å", "adatom's_Bader_charge_e": -1.09, "adatom's_Hirshfeld_moment_muB": 0.0, "change_in_the_work_function_eV": 0.03, "atoms_around_the_adatom_A": "Cu 0.00 0.00 0.00; Al -0.18 1.56 -1.99; Al 1.26 -0.94 -1.99; Al -1.55 -0.90 -1.94; Al 1.28 2.33 0.26; Al 2.66 -0.05 0.26; Al -1.28 -0.74 2.28; Bi 1.09 -2.19 1.62; Bi -1.36 2.04 1.62; Al -3.00 -0.11 0.28; Al -1.60 -2.55 0.29; Al 2.72 1.57 -2.02; Al -0.14 -3.33 -2.01; Al -2.95 1.55 -2.01"}, "other site 1": {"energy_over_the_lowest_site_eV": 0.028, "nearest_neighbours_A": "1 Al at 2.41, 1 Al at 2.44, 1 Al at 2.45, 1 Bi at 2.66, 1 Bi at 2.71", "height_over_the_clean_slab's_outermost_atom_A": 0.46, "most_displaced_atom_of_the_slab": "Bi, by 0.98 Å, with its neighbours 1 Al at 2.83, 1 Al at 2.86, 1 Al at 2.97, 1 Al at 3.02 Å", "adatom's_Hirshfeld_moment_muB": 0.0, "change_in_the_work_function_eV": -0.01, "atoms_around_the_adatom_A": "Cu 0.00 0.00 0.00; Al 1.62 -0.66 -1.66; Al 0.29 1.80 -1.63; Al -1.49 -0.76 -1.78; Bi -2.26 1.40 -0.04; Bi -0.03 -2.70 -0.19; Bi 2.72 2.55 -0.14"}, "other site 2": {"energy_over_the_lowest_site_eV": 0.135, "nearest_neighbours_A": "3 Al at 2.46, 2 Bi at 2.81, 1 Bi at 2.82", "height_over_the_clean_slab's_outermost_atom_A": 0.52, "most_displaced_atom_of_the_slab": "Bi, by 0.85 Å", "adatom's_Bader_charge_e": -0.98, "adatom's_Hirshfeld_moment_muB": 0.0, "change_in_the_work_function_eV": 0.02, "atoms_around_the_adatom_A": "Cu 0.00 0.00 0.00; Al -0.32 -1.70 -1.75; Al -1.31 1.13 -1.75; Al 1.64 0.57 -1.74; Bi 0.54 2.75 -0.13; Bi 2.11 -1.85 -0.13; Bi -2.66 -0.90 -0.14; Al 0.01 0.00 -3.94"}, "rearranged structure": {"energy_over_the_lowest_site_eV": -1.215, "nearest_neighbours_A": "1 Al at 2.48, 2 Al at 2.58, 1 Al at 2.61, 1 Al at 2.70, 1 Al at 2.74, 1 Al at 2.75, 1 Al at 2.76, 1 Bi at 2.79", "height_over_the_clean_slab's_outermost_atom_A": -1.48, "most_displaced_atom_of_the_slab": "Bi, by 1.59 Å, with its neighbours 1 Cu at 2.79, 1 Al at 2.80, 2 Al at 2.84 Å", "adatom's_Hirshfeld_moment_muB": 0.0, "change_in_the_work_function_eV": -0.02, "atoms_around_the_adatom_A": "Cu 0.00 0.00 0.00; Al -1.13 -0.80 -2.06; Al -1.14 2.30 0.19; Al -1.12 -2.32 0.21; Al 0.31 1.63 -2.02; Al -2.68 0.00 0.29; Al 1.66 2.15 0.36; Al 1.74 -0.74 -2.00; Al 1.73 -2.13 0.33; Bi 1.70 -0.01 2.22; Al -2.57 1.66 -2.02; Al 0.33 -3.20 -2.05; Al 3.83 0.18 0.41; Al 3.18 1.65 -1.88"}}, "in_the_other_searches": {"PBEsol": {"lowest site": {"place": "an fcc hollow (above no atom of the second layer)", "nearest_neighbours_A": "1 Al at 2.40, 2 Al at 2.44, 2 Bi at 2.84", "size_of_the_adatom's_moment_muB": 0.0}, "saddle of the easiest hop": {"place": "the site atop an atom", "nearest_neighbours_A": "1 Al at 2.35, 1 Bi at 2.69, 1 Bi at 2.70", "size_of_the_adatom's_moment_muB": 0.0}}, "RPBE": {"lowest site": {"nearest_neighbours_A": "1 Al at 2.47, 1 Al at 2.49, 1 Al at 2.50, 1 Bi at 2.74, 1 Bi at 2.77", "size_of_the_adatom's_moment_muB": 0.0}, "saddle of the easiest hop": {"nearest_neighbours_A": "1 Al at 2.42, 1 Al at 2.48, 1 Bi at 2.77, 1 Bi at 2.88", "size_of_the_adatom's_moment_muB": 0.0}}}, "clean_surface": {"work_function_eV": {"r²SCAN+rVV10": 4.15, "PBEsol": 4.11, "RPBE": 3.92}}, "free_atom": {"moment_muB": {"r²SCAN+rVV10": 1.0, "PBEsol": 1.0, "RPBE": 1.0}}, "notes_on_the_results": {"doubts": ["The search in RPBE ended with a site or path that DFT hadn't converged and that might change a barrier.", "r²SCAN+rVV10 converged on a lower saddle than the one given, which the search's last paths don't include, so it may have missed a lower route.", "r²SCAN+rVV10 converged on a lower minimum than the one given, which the search's last paths don't include, so it may have missed a lower site.", "PBEsol converged on a lower saddle than the one given, which the search's last paths don't include, so it may have missed a lower route.", "PBEsol converged on a lower minimum than the one given, which the search's last paths don't include, so it may have missed a lower site.", "RPBE converged on a lower saddle than the one given, which the search's last paths don't include, so it may have missed a lower route.", "RPBE converged on a lower minimum than the one given, which the search's last paths don't include, so it may have missed a lower site.", "The search met a structure in which the atom has gone beneath the surface, or displaced or reacted with its atoms, and which is 1.22 eV lower in r²SCAN+rVV10, 1.05 eV lower in PBEsol and 0.95 eV lower in RPBE. So any barriers are those of a metastable adatom, and the barrier to that structure, which wasn't calculated, may be lower.", "At the lowest site one of the slab's atoms has moved by 1.2 Å, so the adatom is partly embedded or the surface has buckled under it.", "At the other site 1 an atom far from the adatom has moved by 1.0 Å, so its energy probably depends on the cell's size."]}, "run_times": ["r²SCAN+rVV10 relaxation of a bulk metal in the DFT code (1 atoms): 7 s on 8 vCPUs (AMD EPYC).", "r²SCAN+rVV10 relaxation of a clean slab (64 atoms): 96 s on 16 vCPUs (AMD EPYC).", "search for sites and paths on the learned potential PET-MAD-S v1.6.0 (65 atoms): 833 s on 8 vCPUs (AMD EPYC).", "r²SCAN+rVV10 single points that steer the search in the DFT code, 16 runs (65 atoms): 23 to 191 s each on 16 vCPUs (AMD EPYC, AMD EPYC 9755, Intel Xeon, Intel Xeon 6975P-C).", "search for sites and paths on the learned potential PET-MAD-S v1.6.0, corrected to the DFT points so far, 30 runs (65 atoms): 336 to 2,403 s each on 8 vCPUs (AMD EPYC, Intel Xeon).", "search for sites and paths on the learned potential PET-MAD-S v1.6.0, corrected to the DFT points so far, 29 runs (65 atoms): 356 to 2,211 s each on 16 vCPUs (AMD EPYC, Intel Xeon).", "r²SCAN+rVV10 points that settle a minimum, and its search for lower states, in the DFT code, 5 runs (65 atoms): 154 to 332 s each on 16 vCPUs (AMD EPYC, Intel Xeon).", "r²SCAN+rVV10 points that settle a saddle, and its search for lower states, in the DFT code, 5 runs (65 atoms): 165 to 431 s each on 16 vCPUs (AMD EPYC, Intel Xeon).", "r²SCAN+rVV10 single point of a clean slab, with the search for lower states, in the DFT code (64 atoms): 138 s on 16 vCPUs (AMD EPYC).", "r²SCAN+rVV10 states of a free atom in the DFT code (1 atoms): 31 s on 8 vCPUs (AMD EPYC).", "PBEsol relaxation of a bulk metal in the DFT code (1 atoms): 5 s on 8 vCPUs (AMD EPYC).", "PBEsol relaxation of a clean slab, 2 runs (64 atoms): 11 to 61 s each on 16 vCPUs (AMD EPYC, Intel Xeon).", "PBEsol single point of a clean slab, with the search for lower states, in the DFT code (64 atoms): 86 s on 16 vCPUs (Intel Xeon).", "PBEsol states of a free atom in the DFT code (1 atoms): 11 s on 8 vCPUs (AMD EPYC).", "PBEsol points that settle a minimum, and its search for lower states, in the DFT code, 6 runs (65 atoms): 91 to 271 s each on 16 vCPUs (AMD EPYC, Intel Xeon).", "PBEsol points that settle a saddle, and its search for lower states, in the DFT code, 5 runs (65 atoms): 144 to 260 s each on 16 vCPUs (Intel Xeon).", "PBEsol single points that steer the search in the DFT code, 4 runs (65 atoms): 21 to 85 s each on 16 vCPUs (AMD EPYC, Intel Xeon).", "PBEsol points that settle a minimum, and its search for lower states, in the DFT code, 10 runs (65 atoms): 25 to 53 s each on one H100.", "PBEsol points that settle a saddle, and its search for lower states, in the DFT code, 13 runs (65 atoms): 28 to 59 s each on one H100.", "PBEsol single points that steer the search in the DFT code, 9 runs (65 atoms): 8 to 18 s each on one H100.", "RPBE relaxation of a bulk metal in the DFT code (1 atoms): 6 s on 8 vCPUs (AMD EPYC).", "RPBE relaxation of a clean slab, 2 runs (64 atoms): 11 to 145 s each on 16 vCPUs (AMD EPYC, Intel Xeon).", "RPBE single point of a clean slab, with the search for lower states, in the DFT code (64 atoms): 98 s on 16 vCPUs (AMD EPYC).", "RPBE states of a free atom in the DFT code (1 atoms): 11 s on 8 vCPUs (AMD EPYC).", "RPBE points that settle a minimum, and its search for lower states, in the DFT code, 7 runs (65 atoms): 87 to 242 s each on 16 vCPUs (AMD EPYC, Intel Xeon).", "RPBE points that settle a saddle, and its search for lower states, in the DFT code, 8 runs (65 atoms): 54 to 309 s each on 16 vCPUs (AMD EPYC, Intel Xeon).", "RPBE single points that steer the search in the DFT code, 8 runs (65 atoms): 15 to 176 s each on 16 vCPUs (AMD EPYC, Intel Xeon, Intel Xeon 6975P-C).", "RPBE single points that steer the search in the DFT code, 16 runs (65 atoms): 9 to 21 s each on one H100.", "RPBE points that settle a saddle, and its search for lower states, in the DFT code, 15 runs (65 atoms): 26 to 57 s each on one H100.", "r²SCAN+rVV10 points that settle a minimum, and its search for lower states, in the DFT code, 5 runs (65 atoms): 25 to 64 s each on one H100.", "r²SCAN+rVV10 points that settle a saddle, and its search for lower states, in the DFT code, 5 runs (65 atoms): 28 to 67 s each on one H100.", "RPBE points that settle a minimum, and its search for lower states, in the DFT code, 7 runs (65 atoms): 25 to 70 s each on one H100."]}